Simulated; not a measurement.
{"title": "On β-ZrF₄(-111), SOCl₂ hands one Cl to one Zr atom, and leaves with one of the surface's halogen atoms", "sort": "barrier of a ligand exchange", "process": "A model of a step in thermal atomic layer etching. Materials and reagents are varied systematically, so this pair needn't be a known or workable etch.", "equation": "F* + SOCl₂ → Cl* + SOFCl", "notation": "A star marks what is bound to the surface. Each gas is the one written molecule, though some would condense or form dimers, as those of Al and Ga do strongly.", "surface": "β-ZrF₄(-111). The reacting atom is one of the top Zr atoms, chosen for its low coordination. It starts with 6 F as neighbours, of which 1 F is terminal. Only paths that hand the ligand to that atom were searched.", "series": [{"series": "On fluorides and fluorinated surfaces, SOCl₂ hands one Cl to a metal atom, and leaves with one of the surface's halogen atoms", "what_changes": "the surface", "here": "β-ZrF₄(-111)"}, {"series": "On surfaces of ZrF₄, SOCl₂ hands one Cl to a metal atom, and leaves with one of the surface's halogen atoms", "what_changes": "the face or the site", "here": "β-ZrF₄(-111)"}, {"series": "On β-ZrF₄(-111), a reagent hands one Cl to one Zr atom, and leaves with one of the surface's halogen atoms", "what_changes": "the reagent", "here": "SOCl₂"}], "method": {"slab": "The slab was cut from the crystal, at r²SCAN+rVV10's lattice, as a stoichiometric and nonpolar one whose ending the learned potential PET-MAD chose. Both its sides were relaxed in r²SCAN+rVV10 before its lowest atoms were held. For this record DFT relaxed all but the 40 held atoms of the slab's 135 (Zr₂₇F₁₀₈), in a periodic cell of 12.59 by 15.35 Å at 112° (1.80 nm²) that is 27.5 Å high.", "dft": "Plane-wave PAW DFT, with a cutoff of 570 eV (around which the plane waves fade out), the Γ point alone, Gaussian smearing of 0.02 eV and a dipole correction. Each gas is one molecule in a box, at the same cutoff. Structures were converged on r²SCAN+rVV10's own forces, to 0.03 eV/Å unless a doubt says otherwise, by our optimiser, in which a learned potential only chooses the next point. Each energy is then a single point with a search for lower electronic states, magnetic ones included. The values in HSE06-D3(BJ), rev-vdW-DF2, RPBE and ωB97M-V are such single points on r²SCAN+rVV10's structures, and not those methods' own minima or saddles. RPBE has no dispersion term, so can put a state that dispersion binds, as it does a large adsorbed molecule, far too high.", "search": "Paths were searched with the potential PET-MAD (PET-MAD-S 1.6, learned from r²SCAN without spin), with D3(BJ) added. From 30 choices of reacting atoms it relaxed 304 poses with the bonds half made, tried to climb from 52 of them to saddles, and drove the bonds from 30 other starts, and found 41 paths, repeats included. The choices were of these sorts: S goes to a terminal F of the same Zr atom; S goes to a terminal F that isn't bonded to that Zr atom; S goes to a bridging F of the same Zr atom. 6 of the lowest paths were then tried in the DFT run that was kept. The record gives one that runs downhill from the gas if there is one, and otherwise the lowest, preferring those without side reactions. Each saddle has a negative curvature in DFT, and was followed down on both sides. A lower path, or another reaction altogether, may exist. Any barrier between the gas and the path's start wasn't searched for in DFT. Where a path's products lie above its saddle, it was ranked mostly by their energy in the potential. The potential also searched for deeper bound states, from about 30 starts in which the ligand had already passed. By the potential, none was deep enough for its rise to the products to exceed the path's largest.", "zero_point_terms": "They are harmonic, from the vibrations of 13 atoms at and around the reacting bonds, with all the others held.", "warnings": "The optimiser's points go through the program's interface for dynamics, which can warn of a trajectory's energy whenever the search jumps to an unrelated structure. A real change of electronic state at a given structure shows against its single point, and is then listed as a doubt."}, "known_errors": ["This sort missed our check against the temperatures at which chlorosilanes begin to exchange Cl for F on fluoride powders, which tests only an order. Over 14 cases, the path's highest point over the free reagent in r²SCAN+rVV10 put 16 of 22 like pairs (73%) in the measured order, where the mark was 75% and chance gives 50%. No other reagent or sort of surface was tested. Si(CH₃)₄, which doesn't react, lay above SiCl₄ on 5 of the 5 fluorides that have both values, where the mark was 5 of 6. No single step's measured barrier was found.", "A search with twice the effort and another seed led DFT to a highest saddle or a product over 0.1 eV lower in 8 of 28 repeated cases (by up to 1.19 eV), and to another sort of outcome in 3. On bare oxides alone, it found a lower one in 4 of 7. A finer k-mesh changed 14 cases' energies by 0.003 eV on average (0.4% of their mean size), and by at most 0.01.", "Molecules and crystals passed our check of the changes between like cases, against measured or tabulated enthalpies, which include the vibrations that these energies lack. r²SCAN+rVV10's mean errors, with their shares of the enthalpies' mean size, were 0.17 eV (5%) for 19 sublimations of halides, 0.10 eV (9%) for 13 gaseous dimers and adducts, 0.31 eV (33%) for 9 gas reactions that each exchange two to four F for Cl (half of it from InF₃ alone) and 0.33 eV (35%) for 4 reactions that form gaseous acetylacetonates. In the first two groups its values mostly lie above the enthalpies. On r²SCAN+rVV10's structures the four shares were 4, 8, 50 and 52% in HSE06-D3(BJ); 11, 10, 39 and 46% in rev-vdW-DF2; 43, 42, 41 and 53% in RPBE; 4, 5, 35 and 24% in ωB97M-V.", "Energies are electronic ones, extrapolated to no smearing, with no zero-point, thermal or entropy terms and no spin–orbit coupling. They hold for this slab and coverage, and the slab's size wasn't varied for this case."], "doubts": ["Some of these results are doubtful; see the notes after them."], "reacting_bonds": {"site_and_mechanism": "S goes to a terminal F that isn't bonded to that Zr atom", "bonds_to_form": ["Cl139–Zr17", "S136–F118"], "bonds_to_break": ["S136–Cl139"]}, "outcome": "One saddle was found on the path.", "values": [{"quantity": "barrier", "definition": "The energy of the saddle less that of the adsorbed complex. The path itself starts 0.10 eV above the latter, and no barrier between those two was calculated.", "eV": {"r²SCAN+rVV10": 1.42, "HSE06-D3(BJ)": 1.59, "rev-vdW-DF2": 1.31, "RPBE": 1.06, "ωB97M-V": 1.55}, "agreement": "The slab's 4 methods with dispersion span 0.28 eV, or 20% of r²SCAN+rVV10's value.", "zero_point_term_to_add_eV": {"r²SCAN+rVV10": -0.02}}, {"quantity": "saddle's energy from the gas", "definition": "The energy of the saddle less that of the reactants apart. It's negative where the saddle lies below the gas's level.", "eV": {"r²SCAN+rVV10": 0.7, "HSE06-D3(BJ)": 0.82, "rev-vdW-DF2": 0.81, "RPBE": 1.54, "ωB97M-V": 0.73}, "agreement": "The slab's 4 methods with dispersion agree on the sign, and span 0.12 eV, or 17% of r²SCAN+rVV10's value. RPBE, without dispersion, has the same sign as r²SCAN+rVV10.", "zero_point_term_to_add_eV": {"r²SCAN+rVV10": 0.02}}, {"quantity": "reverse barrier", "definition": "The energy of the saddle less that of the path's end.", "eV": {"r²SCAN+rVV10": 0.01, "HSE06-D3(BJ)": 0.04, "rev-vdW-DF2": -0.03, "RPBE": -0.03, "ωB97M-V": 0.04}, "agreement": "The slab's 4 methods with dispersion lie on both sides of zero, and span 0.07 eV.", "zero_point_term_to_add_eV": {"r²SCAN+rVV10": -0.01}}, {"quantity": "largest rise", "definition": "Each method's own largest rise from one state to a later one, between the reactants and the products, among the states that it calculated. In r²SCAN+rVV10 it's from the adsorbed complex to the saddle.", "eV": {"r²SCAN+rVV10": 1.42, "HSE06-D3(BJ)": 1.59, "rev-vdW-DF2": 1.34, "RPBE": 1.57, "ωB97M-V": 1.55}, "agreement": "The slab's 4 methods with dispersion span 0.25 eV, or 18% of r²SCAN+rVV10's value.", "zero_point_term_to_add_eV": {"r²SCAN+rVV10": -0.02}}, {"quantity": "adsorption energy", "definition": "The energy of the adsorbed complex less that of the reactants apart. It's negative where the gas binds, before it reacts. Only places near the reacting sites were searched.", "eV": {"r²SCAN+rVV10": -0.72, "HSE06-D3(BJ)": -0.77, "rev-vdW-DF2": -0.5, "RPBE": 0.48, "ωB97M-V": -0.83}, "agreement": "The slab's 4 methods with dispersion agree on the sign, and span 0.33 eV, or 46% of r²SCAN+rVV10's value. RPBE, without dispersion, has the opposite sign to r²SCAN+rVV10.", "zero_point_term_to_add_eV": {"r²SCAN+rVV10": 0.03}}, {"quantity": "reaction energy", "definition": "The energy of the products apart less that of the reactants apart. It's negative where the step releases energy. The surface after was relaxed from this path's end, and may not be in its lowest form.", "eV": {"r²SCAN+rVV10": 0.43, "HSE06-D3(BJ)": 0.34, "rev-vdW-DF2": 0.53, "RPBE": 0.73, "ωB97M-V": 0.35}, "agreement": "The slab's 4 methods with dispersion agree on the sign, and span 0.19 eV, or 44% of r²SCAN+rVV10's value. RPBE, without dispersion, has the same sign as r²SCAN+rVV10.", "zero_point_term_to_add_eV": {"r²SCAN+rVV10": 0.01}}, {"quantity": "reaction energy before anything leaves", "definition": "The energy of the path's end less that of the reactants apart.", "eV": {"r²SCAN+rVV10": 0.69, "HSE06-D3(BJ)": 0.79, "rev-vdW-DF2": 0.84, "RPBE": 1.57, "ωB97M-V": 0.69}, "agreement": "The slab's 4 methods with dispersion agree on the sign, and span 0.15 eV, or 22% of r²SCAN+rVV10's value. RPBE, without dispersion, has the same sign as r²SCAN+rVV10.", "zero_point_term_to_add_eV": {"r²SCAN+rVV10": 0.03}}, {"quantity": "desorption energy of what leaves", "definition": "The energy of the products apart less that of the path's end. It includes the surface's relaxation afterwards, and no barrier to it was searched for.", "eV": {"r²SCAN+rVV10": -0.26, "HSE06-D3(BJ)": -0.45, "rev-vdW-DF2": -0.31, "RPBE": -0.84, "ωB97M-V": -0.34}, "agreement": "The slab's 4 methods with dispersion agree on the sign, and span 0.19 eV, or 73% of r²SCAN+rVV10's value. RPBE, without dispersion, has the same sign as r²SCAN+rVV10.", "zero_point_term_to_add_eV": {"r²SCAN+rVV10": -0.01}}, {"quantity": "reaction energy once the surface has settled", "definition": "The same equation's energy, with the surface after in the lowest form that a separate search found for the ligand on that atom. It was relaxed by DFT, at a cutoff of 570 eV throughout, and no path to it was calculated. This record's doubts don't cover that form.", "eV": {"r²SCAN+rVV10": 0.22, "rev-vdW-DF2": 0.31, "RPBE": 0.37, "HSE06-D3(BJ)": 0.18, "ωB97M-V": 0.14}, "agreement": "The slab's 4 methods with dispersion agree on the sign, and span 0.17 eV, or 77% of r²SCAN+rVV10's value. RPBE, without dispersion, has the same sign as r²SCAN+rVV10."}], "rate_constants": {"about": "log₁₀ of rates in s⁻¹ over one saddle at one site, by harmonic transition-state theory. Each takes its method's energies, and r²SCAN+rVV10's quantum vibrations of the atoms that the zero-point terms cover, with those under 50 cm⁻¹ raised to that. The spread is that of the methods with dispersion. It isn't the whole error, since tunnelling, other paths, anharmonic motion and the other atoms' entropy are left out. None is given where a barrier is too low for the theory, or from a molecule that the method binds by under 3kT. They haven't been checked against measurements, and aren't rates of growth or etching.", "tables": [{"of": "From the gas over the saddle. It's for a free site and an ideal gas at 1 Torr, and holds while adsorbed molecules mostly desorb again. None is given where they would mostly fill the site.", "rates": [{"celsius": 150, "log10_per_second": {"r²SCAN+rVV10": -9.2, "HSE06-D3(BJ)": -10.7, "rev-vdW-DF2": -10.5, "RPBE": -19.3, "ωB97M-V": -9.5}, "spread_in_decades": 1.5}, {"celsius": 250, "log10_per_second": {"r²SCAN+rVV10": -7.4, "HSE06-D3(BJ)": -8.7, "rev-vdW-DF2": -8.5, "RPBE": -15.6, "ωB97M-V": -7.7}, "spread_in_decades": 1.3}, {"celsius": 350, "log10_per_second": {"r²SCAN+rVV10": -6.2, "HSE06-D3(BJ)": -7.2, "rev-vdW-DF2": -7.1, "RPBE": -13.1, "ωB97M-V": -6.4}, "spread_in_decades": 1.0}]}, {"of": "From the adsorbed complex over the saddle. The molecule can desorb instead, so this doesn't rank gases by how readily they react.", "rates": [{"celsius": 150, "log10_per_second": {"r²SCAN+rVV10": -4.8, "HSE06-D3(BJ)": -6.8, "rev-vdW-DF2": -3.5, "RPBE": null, "ωB97M-V": -6.3}, "spread_in_decades": 3.3}, {"celsius": 250, "log10_per_second": {"r²SCAN+rVV10": -1.5, "HSE06-D3(BJ)": -3.2, "rev-vdW-DF2": -0.5, "RPBE": null, "ωB97M-V": -2.8}, "spread_in_decades": 2.7}, {"celsius": 350, "log10_per_second": {"r²SCAN+rVV10": 0.6, "HSE06-D3(BJ)": -0.8, "rev-vdW-DF2": 1.5, "RPBE": null, "ωB97M-V": -0.4}, "spread_in_decades": 2.3}]}]}, "notes": ["The first search's path had its top at +0.66 eV from the reactants apart in r²SCAN+rVV10, and a saddle at which none of the step's bonds was clearly changing. So the search was repeated from another seed. This record gives the second path. The first's reaction energy is +0.22 eV."], "states": {"about": "All of these are r²SCAN+rVV10's, unless a key names another method. An atom's number is its place in the cell, and a bonded neighbour is any atom within about 1.3 times the sum of the covalent radii, which at a saddle can be a mere contact. Energies count from the surface before the step, with any arriving gas far away. An imaginary wavenumber is from DFT's curvature along a direction that the optimiser's model gave, so its size is a lower limit. Stiff vibrations are the harmonic ones above 1300 cm⁻¹, of the atoms around the reacting bonds alone. A slab's gap and edges are those of the whole thin slab at its k-points, surface states and underside included, so they aren't the material's own. Where a molecule has no bound empty level, its LUMO is a state of its box. The dipole is the whole cell's, and is positive where its positive end is on top.", "in_order": [{"state": "the surface before the step", "is": "a minimum", "bonded_neighbours_Å": {"Zr17": "F112 1.88, F49 1.99, F70 2.06, F61 2.09, F73 2.10, F77 2.11", "F118": "Zr5 1.87"}, "bader_charges_e": {"Zr17": 2.89, "F118": -0.64}, "gap_eV": {"r²SCAN+rVV10": 5.53, "HSE06-D3(BJ)": 7.03}, "band_edges_from_the_vacuum_eV": {"r²SCAN+rVV10": {"highest_filled": -10.1, "lowest_empty": -4.57}, "HSE06-D3(BJ)": {"highest_filled": -11.23, "lowest_empty": -4.21}}, "dipole_e_Å": 0.5}, {"state": "the arriving gas", "is": "a molecule of SOCl₂", "lengths_Å": {"S136–Cl139": 2.09}, "bonded_neighbours_Å": {"S136": "O137 1.44, Cl138 2.09, Cl139 2.09", "Cl139": "S136 2.09"}, "bader_charges_e": {"S136": 1.76, "Cl139": -0.27}, "homo_lumo_gap_eV": {"r²SCAN+rVV10": 4.44, "HSE06-D3(BJ)": 5.38}}, {"state": "the adsorbed complex", "is": "a minimum off the path, the lowest that was found with the gas whole, which may lie at another site", "energy_eV": -0.72, "lengths_Å": {"S136–Cl139": 2.04, "O137–Zr26": 2.38, "S136–Zr26": 3.57}, "bonded_neighbours_Å": {"Zr26": "F115 1.99, F80 2.06, F104 2.06, F101 2.12, F67 2.14, F81 2.20, F105 2.20, O137 2.38", "S136": "O137 1.47, Cl139 2.04, Cl138 2.05", "O137": "S136 1.47, Zr26 2.38", "Cl139": "S136 2.04"}, "bader_charges_e": {"Zr26": 2.93, "S136": 1.75, "O137": -1.3, "Cl139": -0.18, "sum over the atoms from the gas": 0.08}, "gap_eV": {"r²SCAN+rVV10": 4.47, "HSE06-D3(BJ)": 5.48}, "dipole_e_Å": 0.88, "other_bonds_since_the_reactants": "Zr26–O137 formed"}, {"state": "the path's start", "is": "a minimum", "energy_eV": -0.62, "lengths_Å": {"Cl139–Zr17": 6.16, "S136–F118": 3.6, "S136–Cl139": 2.06}, "other_bonds_since_the_reactants": "Zr5–O137 formed"}, {"state": "the saddle", "is": "a saddle", "energy_eV": 0.7, "lengths_Å": {"Cl139–Zr17": 2.46, "S136–F118": 2.0, "S136–Cl139": 3.05}, "angles_deg": {"S136–Cl139–Zr17": 89, "Cl139–S136–F118": 106}, "imaginary_wavenumber_per_cm": 19, "stiff_vibrations_per_cm": [1334], "bonded_neighbours_Å": {"Zr17": "F112 1.89, F70 2.14, F77 2.14, F61 2.18, F73 2.18, F49 2.22, Cl139 2.46", "F118": "S136 2.00, Zr5 2.09", "S136": "O137 1.42, F118 2.00, Cl138 2.03", "Cl139": "Zr17 2.46"}, "bader_charges_e": {"Zr17": 2.81, "F118": -0.64, "S136": 2.01, "Cl139": -0.6}, "gap_eV": {"r²SCAN+rVV10": 1.98, "HSE06-D3(BJ)": 2.98}, "dipole_e_Å": 0.89}, {"state": "the path's end", "is": "a minimum", "energy_eV": 0.69, "lengths_Å": {"Cl139–Zr17": 2.42, "S136–F118": 1.89, "S136–Cl139": 3.36}, "stiff_vibrations_per_cm": [1339], "bonded_neighbours_Å": {"Zr17": "F112 1.89, F70 2.14, F77 2.15, F61 2.18, F73 2.21, F49 2.29, Cl139 2.42", "F118": "S136 1.89, Zr5 2.15", "S136": "O137 1.42, F118 1.89, Cl138 2.03", "Cl139": "Zr17 2.42"}, "bader_charges_e": {"Zr17": 2.79, "F118": -0.63, "S136": 2.04, "Cl139": -0.6}, "gap_eV": {"r²SCAN+rVV10": 2.35, "HSE06-D3(BJ)": 3.41}, "dipole_e_Å": 0.8}, {"state": "the surface after the step", "is": "a minimum", "lengths_Å": {"Cl139–Zr17": 2.45}, "bonded_neighbours_Å": {"Zr17": "F112 1.88, F73 2.07, F70 2.07, F61 2.09, F77 2.10, Cl139 2.45", "Cl139": "Zr17 2.45, Zr5 2.78"}, "bader_charges_e": {"Zr17": 2.82, "Cl139": -0.62}, "gap_eV": {"r²SCAN+rVV10": 4.65, "HSE06-D3(BJ)": 5.75}, "band_edges_from_the_vacuum_eV": {"r²SCAN+rVV10": {"highest_filled": -9.24, "lowest_empty": -4.58}, "HSE06-D3(BJ)": {"highest_filled": -9.97, "lowest_empty": -4.22}}, "dipole_e_Å": 0.47, "other_bonds_since_the_reactants": "Zr5–Cl139 formed, and Zr17–F49 parted"}, {"state": "the leaving gas", "is": "a molecule of SOClF", "lengths_Å": {"S136–F118": 1.61}, "stiff_vibrations_per_cm": [1303], "bonded_neighbours_Å": {"F118": "S136 1.61", "S136": "O137 1.43, F118 1.61, Cl138 2.09"}, "bader_charges_e": {"F118": -0.67, "S136": 2.22}, "homo_lumo_gap_eV": {"r²SCAN+rVV10": 5.14, "HSE06-D3(BJ)": 6.18}}]}, "structures": {"about": "Positions in Å of the reacting groups and the atoms that hold them, with the vacuum along +z. The minima and saddles are r²SCAN+rVV10's. The slab is periodic in its plane, so two bonded atoms may be printed a cell apart.", "the path's start": "Zr5 -2.64 0.63 13.96; Zr17 1.14 2.69 14.76; F49 -0.50 1.50 14.76; F61 -0.08 4.34 14.46; F70 2.47 1.13 14.53; F73 2.73 4.00 14.44; F77 0.88 2.71 12.69; F112 1.20 2.80 16.65; F118 -3.11 1.52 15.55; S136 -0.74 -0.98 16.59; O137 -1.93 -0.78 15.77; Cl138 -1.40 -0.84 18.53; Cl139 -0.38 -3.01 16.53", "the saddle": "Zr5 -2.67 0.76 13.84; Zr17 1.07 2.64 14.93; F49 -0.88 1.64 14.64; F61 -0.24 4.29 14.35; F70 2.58 1.20 14.48; F73 2.77 3.88 14.34; F77 0.79 2.62 12.80; F112 1.15 3.90 16.34; F118 -3.11 1.21 15.84; S136 -2.01 2.09 17.25; O137 -2.16 1.16 18.31; Cl138 -3.31 3.62 17.54; Cl139 0.84 1.10 16.83", "the path's end": "Zr5 -2.68 0.75 13.82; Zr17 1.06 2.65 14.95; F49 -0.95 1.61 14.64; F61 -0.26 4.28 14.39; F70 2.57 1.20 14.49; F73 2.79 3.88 14.30; F77 0.76 2.61 12.83; F112 1.25 3.94 16.32; F118 -3.21 1.29 15.83; S136 -2.35 2.38 17.12; O137 -2.36 1.54 18.26; Cl138 -3.91 3.67 17.26; Cl139 0.77 1.15 16.83"}, "notes_on_the_results": {"doubts": ["What leaves is still bonded at the path's end (Zr5–F118), yet its leaving costs little or nothing. The surface's rearrangement afterwards probably hides that cost, so the desorption energy and the largest rise may be far too low.", "In the adsorbed complex, from which the barrier counts, the gas is bonded to Zr26 and not to the reacting site. It binds there by 0.72 eV in r²SCAN+rVV10, so much of that value may be its release, and not the reaction's own barrier."]}, "run_times": ["search for a molecule's low forms with the learned potential OrbMol-v2, 2 runs (4 atoms): 10 to 12 s each on 8 vCPUs (AMD EPYC).", "search for the step's paths with the learned potential PET-MAD and D3(BJ), 2 runs (139 atoms): 6,604 to 7,136 s each on 16 vCPUs (Intel Xeon).", "r²SCAN+rVV10 relaxation, with the learned potential PET-MAD choosing the steps, 14 runs (135 to 139 atoms): 48 to 405 s each on 16 vCPUs (AMD EPYC, Intel Xeon, Intel Xeon 6975P-C).", "r²SCAN+rVV10 single point, with a search for lower electronic states, 20 runs (135 to 139 atoms): 111 to 309 s each on 16 vCPUs (AMD EPYC, AMD EPYC 9755, Intel Xeon, Intel Xeon 6975P-C).", "r²SCAN+rVV10 relaxation of a molecule in the DFT code, with the learned potential PET-MAD choosing the steps, 4 runs (4 atoms): 14 to 31 s each on 8 vCPUs (AMD EPYC, AMD EPYC 9755).", "r²SCAN+rVV10 single point of a molecule in the DFT code, with a search for lower electronic states, 6 runs (4 atoms): 19 to 64 s each on 8 vCPUs (AMD EPYC, AMD EPYC 9755).", "r²SCAN+rVV10 search for saddles and their ends in the DFT code, with the learned potential PET-MAD choosing the steps, 2 runs (139 atoms): 3,757 to 7,164 s each on 16 vCPUs (Intel Xeon).", "rev-vdW-DF2 single point of a molecule in the DFT code, with a search for lower electronic states, 4 runs (4 atoms): 14 to 41 s each on 8 vCPUs (AMD EPYC).", "RPBE single point of a molecule in the DFT code, with a search for lower electronic states, 4 runs (4 atoms): 9 to 23 s each on 8 vCPUs (AMD EPYC).", "HSE06-D3(BJ) single point of a molecule in the DFT code, with a search for lower electronic states, 4 runs (4 atoms): 22 to 52 s each on 8 vCPUs (AMD EPYC).", "ωB97M-V single point of a molecule in the DFT code, with a search for lower electronic states, 4 runs (4 atoms): 43 to 164 s each on 8 vCPUs (AMD EPYC).", "rev-vdW-DF2 single point, with a search for lower electronic states, 3 runs (135 atoms): 48 to 82 s each on 16 vCPUs (AMD EPYC, Intel Xeon).", "RPBE single point, with a search for lower electronic states, 3 runs (135 atoms): 36 to 67 s each on 16 vCPUs (AMD EPYC).", "HSE06-D3(BJ) single point, with a search for lower electronic states, 2 runs (135 atoms): 727 to 883 s each on 16 vCPUs (Intel Xeon).", "ωB97M-V single point, with a search for lower electronic states, 2 runs (135 atoms): 2,100 to 4,753 s each on 16 vCPUs (AMD EPYC, Intel Xeon).", "rev-vdW-DF2 single points on 4 structures in the DFT code, with a search for lower electronic states, 2 runs (139 atoms): 390 to 392 s each on 16 vCPUs (Intel Xeon 6975P-C).", "RPBE single points on 4 structures in the DFT code, with a search for lower electronic states, 2 runs (139 atoms): 320 to 386 s each on 16 vCPUs (Intel Xeon).", "HSE06-D3(BJ) single points on 4 structures in the DFT code, with a search for lower electronic states, 2 runs (139 atoms): 84 to 92 s each on one H100.", "ωB97M-V single points on 4 structures in the DFT code, with a search for lower electronic states, 2 runs (139 atoms): 235 to 248 s each on one H100.", "r²SCAN+rVV10 force constants by finite differences in the DFT code, 8 runs (135 to 139 atoms): 749 to 1,704 s each on 16 vCPUs (AMD EPYC, Intel Xeon 6975P-C).", "r²SCAN+rVV10 force constants by finite differences in the DFT code, 2 runs (4 atoms): 74 to 127 s each on 8 vCPUs (AMD EPYC).", "search for bound states with the learned potential PET-MAD and D3(BJ) (139 atoms): 642 s on 16 vCPUs (AMD EPYC).", "HSE06-D3(BJ) single point, with a search for lower electronic states (135 atoms): 21 s on one H200.", "ωB97M-V single point, with a search for lower electronic states (135 atoms): 58 s on one H100.", "search for low forms with the learned potential PET-MAD and D3(BJ) (135 atoms): 1,232 s on 16 vCPUs (Intel Xeon).", "r²SCAN+rVV10 relaxation of a molecule in the DFT code, with the learned potential OrbMol-v2 choosing the steps, 2 runs (4 atoms): 31 to 32 s each on 16 vCPUs (AMD EPYC)."]}